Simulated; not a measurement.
{"defect": "interstitial O", "stack": "amorphous HfO₂ and amorphous SiO₂ between TiN(001) electrodes with 1.7 more O per nm²", "series": ["Interstitial O, in a stack of amorphous HfO₂ and amorphous SiO₂ between TiN(001) electrodes with 1.7 more O per nm², by its depth"], "model": "The clean cell has 311 atoms and an area of 116 Å², with sides of 10.8 and 10.8 Å. It repeats the electrode and the oxide with no vacuum, so it's a shorted capacitor with two interfaces, whose outer planes of metal are 23.0 Å apart. The amorphous HfO₂ lies at interface 1 and reaches 12.2 Å from it, and the amorphous SiO₂ at interface 2. The electrode is 5 atomic planes of rock-salt TiN(001). It has r²SCAN's lattice. The oxide has 2 O atoms beyond its formula for each interface. So thin a glass lies partly in layers along the electrodes. The clean stack has fields of its own, which a charged defect feels: its bands fall towards the boundary between the oxides from both sides, by about 1.2 eV through the SiO₂. The learned potential PET-MAD melted the oxide and cooled it over 19 ps to its bulk's density, with springs that kept the electrode whole, the silica fully bonded and the layers from mixing. r²SCAN took the lowest of 3 such stacks, tried 56 local disturbances on it (none of the last round lowered it by over 0.06 eV), and relaxed its atoms and period. It is one model, and a real interface has many structures. A barrier comes from a straight line through the oxide's inner potentials, extended towards the metal, though in a glass they can bend. ", "method": "Plane-wave PAW DFT, with waves that fade out about a cutoff of 510 eV and end at 561, a shifted 2×2×1 k-mesh and 0.2 eV of Gaussian smearing, extrapolated to none. The meta-GGA r²SCAN and the screened hybrid HSE06 each relaxed all the atoms, and the meta-GGA LAK is a single point on r²SCAN's structures. Each functional's last run had a search for lower electronic states, and a free spin unless a note says otherwise. A hybrid gives the oxide the widest gap of these, and is the least suited to the metal. The learned potential PET-MAD relaxed 28 starts at this site. r²SCAN relaxed 3 of the resulting forms, and then the lowest with its ions moved as for a higher and a lower charge. HSE06 began from r²SCAN's lowest, from any near rival of another charge, and with those moves if a level lay near the Fermi level. Before r²SCAN's lowest form was chosen, another learned potential relaxed 64 distortions of the best so far, and r²SCAN relaxed 2 of the new forms that it gave. The lattice is the clean stack's. Every formation energy includes r²SCAN's step to a 4×4×1 mesh, which is +0.05 eV. The oxide's band edges are its bulk's in the same functional, lined up by the potential at its inner atoms. A glass's lie in the tails of its bands. The cell is neutral, so any charge on the defect comes from the electrodes, whose Fermi level sets it. Every value is for this cell's 8.6 × 10¹³ defects per cm², with no correction to a lone defect. Inside the oxide that density favours smaller charges, lowers a positive defect's levels and raises a negative one's. No value has vibrations or temperature.", "known_errors": "Against 10 measured barriers for electrons, in stacks with stoichiometric interfaces, HSE06 was 1.34 eV off on average (42% of their size), mostly too low. That failed our check, as it did no better between like cases than predicting no change. Against 8 measured barriers for electrons, in stacks with oxidised interfaces, HSE06 was 0.80 eV off on average (25% of their size), mostly too low. That failed our check, as it did no better between like cases than predicting no change. A defect's shift of the barrier had the measured sign in 9 of 9 cases in HSE06, as a median over sites, though 7 of those medians were under 0.1 eV. No formation energy or size of a shift was checked. Where this model's barriers differ from a real gate's, a defect inside the oxide can take another charge there, and its energy differs by about its charge times that. In r²SCAN, doubling the cell's area (at one k-point) lowered the formation energies of charged defects inside the oxide by 0.07 to 0.21 eV in HfO₂ (four cases, averaging 3.5% of their mean size) and by 0.4 to 0.5 eV in SiO₂ (three, 23%). It moved two in amorphous Al₂O₃ by −0.1 and +0.7 eV, the second of which had rebuilt the small cell's glass, and two at an interface by up to 0.06 eV. A harder search, from other random starts, agreed within 0.02 eV in 22 of 23 sampled cases, and lowered one O vacancy in a glass by 1.4 eV (23%). Both used only PET-MAD. Further starts from another learned potential lowered 5 of 50 cases by over 0.1 eV, by a median of 0.4 eV (19%) and up to 4.8, and the method says whether this case had those. No search annealed, so a lower form can still be missed, above all in a glass.", "notes": ["In HSE06 and r²SCAN the bonding also changed over 5 Å from the defect (7 bonds), which is particular to this model, and the bands' shifts include that dipole. Atoms there moved by up to 1.2 Å, so in another cell the energy could differ by half an eV or more.", "The barrier's shift is this form's, and not the defect's in general. In r²SCAN another form, in which no atom has left its site, is 5.56 eV higher, and at this cell's density shifts it by −0.09 eV instead of +0.18.", "Only places within 3 to 4 Å of one void were tried, and in a glass a search from 1 Å away has ended half an eV apart."], "conventions": "A formation energy exchanges atoms with O₂ molecules. Edges and peaks count from the Fermi level, and the near atoms' places from the defect, with z rising through the oxide from interface 1 to 2. The barrier runs from the Fermi level to the oxide's conduction edge, and HSE06's is for its own relaxed stack. The bands' shift fades towards a far electrode because the two are shorted. The barrier's shift follows that of the bands back to the nearer interface, and a positive one raises the electrode's effective work function. A peak is one in the density of Kohn–Sham states on the oxide's atoms near the defect, between −5 and +2.8 eV, and isn't a charge transition level. An orbital of both spins that lay wholly on those atoms would count as two states.", "formation_energy_eV": {"HSE06": -3.83, "LAK": -4.21, "r²SCAN": -4.08}, "shift_of_that_barrier_eV": {"HSE06": 0.1, "LAK": 0.19, "r²SCAN": 0.18}, "agreement_of_the_functionals": {"formation_energy": "the same sign in all, with a spread of 0.38 eV, or 9% of its mean size", "shift_of_the_barrier": "the same sign in all, with a spread of 0.09 eV, or 57% of its mean size"}, "relaxed_structure": {"HSE06": {"bonds_angstrom": {"O312": {"Hf137": 2.01, "Hf201": 2.03, "Hf204": 2.16}}, "new_bonds_between_host_atoms_angstrom": {"Hf136–O194": 2.2, "Hf136–O197": 2.79, "Hf137–O178": 2.29, "Hf137–O233": 2.13, "O142–Hf216": 2.25, "O150–Hf220": 2.48, "O154–Hf218": 2.19, "Hf156–O203": 2.06, "O166–Hf227": 2.01, "O179–Hf196": 2.18, "O179–Hf200": 2.21, "Hf199–O213": 2.24, "Hf200–O202": 2.53}, "broken_bonds_angstrom": {"Hf132–O232": 2.88, "Hf136–O142": 4.15, "Hf137–O155": 3.14, "Hf137–O203": 3.41, "Hf140–O233": 3.48, "Hf156–O206": 3.02, "Hf156–O213": 3.47, "O166–Hf195": 3.56, "O166–Hf235": 3.29, "O179–Hf227": 4.0, "O183–Hf200": 3.19, "O192–Hf204": 3.38}, "largest_move_of_a_host_atom_angstrom": {"within 5 Å": 1.78, "beyond": 1.22}, "near_atoms_angstrom": {"O312": [0.0, 0.0, 0.0], "Hf137": [-0.25, -1.89, 0.63], "Hf201": [-0.81, -0.02, -1.86], "Hf204": [-1.13, 1.55, 0.99], "O178": [-1.34, -0.4, 1.99], "O203": [-2.35, 0.59, -0.43], "O208": [0.47, 2.48, 0.35], "O308": [1.28, 0.25, -2.29], "O175": [-0.49, -2.15, -1.49], "O155": [2.59, -0.91, -0.25], "O145": [2.26], "O233": [-2.34, -2.13, 0.29], "O206": [1.98, -2.24], "O209": [1.9, 1.11, 2.53], "Hf235": [3.1, -0.25, 1.59], "Hf218": [0.0, -0.16, 3.58], "O186": [1.37, -3.3, 0.33]}}, "r²SCAN": {"bonds_angstrom": {"O312": {"Hf137": 2.01, "Hf201": 2.03, "Hf204": 2.16}}, "new_bonds_between_host_atoms_angstrom": {"Hf136–O197": 2.72, "Hf137–O178": 2.3, "Hf137–O233": 2.13, "O142–Hf216": 2.23, "O150–Hf220": 2.41, "O154–Hf218": 2.21, "Hf156–O203": 2.06, "O166–Hf227": 2.01, "O179–Hf196": 2.19, "O179–Hf200": 2.22, "Hf199–O213": 2.26, "Hf200–O202": 2.48}, "broken_bonds_angstrom": {"Hf132–O232": 2.86, "Hf136–O142": 4.16, "Hf137–O155": 3.13, "Hf137–O203": 3.42, "Hf140–O233": 3.45, "Hf156–O206": 3.03, "Hf156–O213": 3.46, "O166–Hf195": 3.52, "O166–Hf235": 3.26, "O179–Hf227": 4.0, "O183–Hf200": 3.21, "O192–Hf204": 3.37}, "largest_move_of_a_host_atom_angstrom": {"within 5 Å": 1.79, "beyond": 1.08}}}, "other_minima_without_the_electronic_search": {"HSE06": [{"eV_higher": 0.14, "bonded_to": "three Hf"}, {"eV_higher": 0.25, "bonded_to": "three Hf"}], "r²SCAN": [{"eV_higher": 0.27, "bonded_to": "three Hf"}, {"eV_higher": 5.56, "bonded_to": "one Hf and one O"}]}, "electrons": {"HSE06": {"oxide_edges_nearest_the_defect_in_the_clean_stack_eV": {"valence": -4.23}, "those_edges_as_the_layer_of_defects_shifts_them_eV": {"valence": -3.87, "conduction": 1.68}, "peaks_that_it_adds_in_that_gap": "none found", "bader_electrons_gained_by_the_electrode": -0.91, "bader_charges": {"O312": -1.31, "Hf137": 2.75, "Hf201": 2.7, "Hf204": 2.72}, "their_changes_from_the_clean_stack": {"Hf137": -0.03, "Hf201": 0.08, "Hf204": -0.02}, "spin_on_the_near_atoms_muB": 0.0, "shift_of_the_oxide's_bands_eV_by_distance_from_that_interface": {"5 Å": 0.36, "9 Å": 0.18, "12 Å": -0.04, "15 Å": 0.01, "19 Å": 0.01}}, "LAK": {"oxide_edges_nearest_the_defect_in_the_clean_stack_eV": {"valence": -3.56}, "those_edges_as_the_layer_of_defects_shifts_them_eV": {"valence": -3.18, "conduction": 1.4}, "peaks_that_it_adds_in_that_gap": "none found", "bader_electrons_gained_by_the_electrode": -0.93, "bader_charges": {"O312": -1.31, "Hf137": 2.75, "Hf201": 2.72, "Hf204": 2.72}, "their_changes_from_the_clean_stack": {"Hf137": -0.02, "Hf201": 0.07, "Hf204": -0.02}, "spin_on_the_near_atoms_muB": 0.0, "shift_of_the_oxide's_bands_eV_by_distance_from_that_interface": {"5 Å": 0.38, "9 Å": 0.25, "12 Å": 0.06, "15 Å": 0.07, "19 Å": 0.03}}, "r²SCAN": {"oxide_edges_nearest_the_defect_in_the_clean_stack_eV": {"valence": -3.42}, "those_edges_as_the_layer_of_defects_shifts_them_eV": {"valence": -3.06}, "peaks_that_it_adds_in_that_gap": "none found", "bader_electrons_gained_by_the_electrode": -0.9, "bader_charges": {"O312": -1.28, "Hf137": 2.7, "Hf201": 2.66, "Hf204": 2.67}, "their_changes_from_the_clean_stack": {"Hf137": -0.03, "Hf201": 0.07, "Hf204": -0.02}, "spin_on_the_near_atoms_muB": 0.0, "shift_of_the_oxide's_bands_eV_by_distance_from_that_interface": {"5 Å": 0.36, "9 Å": 0.24, "12 Å": 0.05, "15 Å": 0.06, "19 Å": 0.03}}}, "run_times": ["search of the defect's forms with the learned potential PET-MAD (312 atoms): 868 s on 16 vCPUs (AMD EPYC).", "relaxation with r²SCAN, 2 runs (311 atoms): 142 to 780 s each on 16 vCPUs (AMD EPYC).", "single point with r²SCAN, 6 runs (311 to 312 atoms): 472 to 2,883 s each on 32 vCPUs (AMD EPYC, AMD EPYC 9755).", "relaxation with r²SCAN, 7 runs (312 atoms): 533 to 1,870 s each on 32 vCPUs (AMD EPYC, AMD EPYC 9755, Intel Xeon).", "relaxations with a learned potential, and not DFT (312 atoms): 15 s on one shared H100.", "single point with HSE06, 3 runs (311 to 312 atoms): 325 to 339 s each on one H100.", "relaxation with HSE06, 2 runs (311 atoms): 56 to 58 s each on one H100.", "single point with HSE06 (311 atoms): 262 s on one H200.", "relaxation with HSE06, 3 runs (312 atoms): 3,516 to 4,222 s each on 60 vCPUs (AMD EPYC, Intel Xeon).", "single point with LAK, 4 runs (311 to 312 atoms): 738 to 1,828 s each on 32 vCPUs (AMD EPYC, AMD EPYC 9755, Intel Xeon)."]}